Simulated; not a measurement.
{"material": "amorphous SiO₂/largely crystalline HfO₂ with an oxide layer of 50% P and 50% V, at 10.9×10¹⁴ cations/cm²", "family": "thinner and thicker dipole layers between amorphous silica and largely crystalline hafnia", "design": {"dopant": "P", "codopant": "V", "share": 50, "cations": 12}, "added_cations_1e14_per_cm2": {"P": 5.44, "V": 5.44}, "method": "Learned potentials made this structure. NEP89 quenched the two films, and PET-MAD relaxed them, and then, with every mass set to 25 u, melted the middle of the stack at 5000 K, held it at 3200 K for 4.5 ps, cooled it to 1400 K in 9 ps and then to 100 K, and relaxed it. r²SCAN at 500 eV (PAW, Γ point, dipole correction) then relaxed it for up to 12 steps, towards 0.12 eV/Å. Atoms tagged 0 stayed where the potentials put them, and those tagged 2 moved as one body. The undoped stacks' and crystalline oxides' values were calculated beforehand in the DFT code, with the same PAW files. A threshold shift is the vacuum step of a blank, which is the same stack with a layer of HfO₂, less this stack's. In trials with P alone, at eight cations a cell, no chain of bonds joined the silica to the hafnia in 3 of 16 cells. The shift of such a cell is that of two separate faces with the oxide between them, and not of a bonded gate stack. The blank's layer has as many cations as this one. What HSE06 adds to the blank is taken from a blank with eight. No cell was tested for whether bonds still join the silica to the hafnia.", "check_against_measurements": "At this dose the method failed its check. With La, Al and Y, mean shifts from the blank were 0.37 V off, where predicting no shift gives 0.29, though the three came out in the measured order. From the stack with no layer, which wasn't the check's zero, they were 0.20 V off. The measured values were interpolated or scaled from other doses, and the other elements and quantities are unchecked at this one. No measured shift was compared for P. No measured shift was compared for V.", "limits": "There is no silicon channel, gate metal or fixed charge, and the layer was put at the interface by hand. The potentials have no explicit long-range electrostatics. PET-MAD's energies favour large dipoles more than r²SCAN's do, so it probably exaggerates differences between layers. The slab's free faces can set its gap. The melt's height is fixed by an assumed volume for each oxide, which the added thickness mostly repeats.", "note": "This is one small glass. Its step scatters from glass to glass by 0.6 to 1.2 V, depending on the layer, so only the mean of many is a prediction. A state's shares are as the DFT code divides it among the atoms, and another division would give other shares.", "zero_of_the_shifts": "The blank only adds HfO₂ to HfO₂, which should shift nothing, yet its vacuum step lies 0.41 ± 0.05 V from that of the stack with no layer, for an unknown cause. So the zero of these shifts is unsure by about that much, and those from the blank were mostly more negative than the measured ones.", "r2SCAN": {"vacuum_step_hafnia_less_silica_eV": -1.783, "slab_gap_eV": 2.383, "highest_filled_state_shares": {"Si": 0.0, "O": 0.94, "Hf": 0.06, "V": 0.01, "P": 0.0}, "lowest_empty_state_shares": {"Si": 0.01, "O": 0.23, "Hf": 0.0, "V": 0.75, "P": 0.01}, "threshold_shift_V": -0.06, "largest_force_left_eV_per_angstrom": 0.239, "dopants": {"P": {"effective_coordination_number": 3.92, "oxygen_bond_angstrom": 1.53, "share_of_its_oxygens_on_Si": 0.23, "share_of_its_oxygens_on_Hf": 0.36}, "V": {"effective_coordination_number": 3.64, "oxygen_bond_angstrom": 1.714, "share_of_its_oxygens_on_Si": 0.08, "share_of_its_oxygens_on_Hf": 0.52}}, "Si_O_Si_bridges": 44, "oxygens_on_one_Si": 9, "O_O_bonds": 0}, "structure_from_the_learned_potentials": {"cell_angstrom": [10.5, 10.5, 32.0], "elements": "Si O O O O Si O Si O O O O O O O O Si O O O O Si Si O Si Si Si Si O O O O O O O O O Si O O O Si Si O O O Si O Si Si Si Si O O Si O O O O O O O Si Si O O Si Si O Si O O Hf O O O Hf O O Hf O Hf Hf Hf O O O Hf Hf Hf O O O O O O O O O O O Hf O Hf Hf O O O Hf Hf O Hf O Hf O O O O O Hf Hf O O O O O Hf O O O O Hf Hf O Hf O O O O O O O Hf Hf V O V O P O O O O P O P O O O O O O O O V V O O O P O P O O O O V O O O O O O P O V", "tags": "111110011001101000000000011101110111111111001001100110110110101100000001212111111121211212121212122122221121111111212222212221112212211122221222111111111111111111111111111111111111111111", "positions_angstrom": [[1.556, 9.36, 11.407], [6.276, 4.017, 11.369], [8.382, 10.362, 13.067], [1.932, 7.758, 11.349], [4.134, 0.245, 10.397], [8.188, 0.898, 6.859], [1.486, 5.811, 5.21], [3.664, 0.956, 11.865], [10.465, 6.183, 12.272], [5.612, 6.841, 7.207], [10.018, 4.666, 8.47], [8.438, 3.358, 10.116], [7.945, 5.496, 13.579], [2.063, 1.444, 7.83], [8.703, 9.258, 10.486], [3.98, 1.221, 5.882], [5.26, 0.381, 6.453], [0.76, 6.857, 7.526], [5.217, 0.581, 8.053], [10.128, 4.132, 5.963], [8.543, 2.496, 7.186], [6.962, 6.324, 8.006], [1.515, 7.2, 6.12], [6.756, 0.891, 6.047], [4.861, 9.972, 9.161], [1.379, 6.22, 11.424], [9.851, 2.612, 10.492], [8.786, 1.424, 13.035], [9.312, 0.175, 5.885], [2.705, 2.298, 11.685], [10.433, 4.187, 15.794], [2.278, 5.024, 12.124], [3.102, 7.544, 6.333], [0.144, 9.39, 12.2], [7.448, 2.295, 12.766], [2.644, 10.182, 12.245], [6.238, 9.369, 9.771], [0.579, 5.262, 16.836], [1.401, 10.204, 10.004], [10.407, 1.777, 9.229], [6.576, 5.339, 9.244], [0.306, 2.79, 15.018], [1.259, 4.335, 5.924], [4.125, 8.691, 8.468], [1.365, 5.807, 9.845], [7.865, 5.227, 7.14], [2.407, 1.551, 6.2], [8.516, 7.86, 12.713], [8.852, 6.31, 12.471], [0.943, 5.465, 8.347], [9.067, 4.085, 7.219], [7.727, 9.174, 9.196], [9.494, 2.059, 14.331], [0.387, 9.993, 7.75], [9.052, 9.237, 12.079], [9.607, 1.525, 11.66], [1.448, 0.438, 5.504], [0.454, 3.562, 11.177], [4.274, 7.65, 16.218], [7.754, 7.709, 8.438], [8.27, 5.817, 11.047], [8.077, 10.421, 8.205], [7.442, 4.618, 10.401], [1.725, 3.473, 12.219], [0.643, 8.482, 5.567], [5.111, 9.277, 6.128], [0.287, 9.986, 6.126], [4.492, 8.036, 7.011], [2.027, 2.975, 5.466], [0.948, 0.635, 8.751], [1.867, 4.512, 7.427], [1.284, 3.133, 13.755], [8.53, 9.683, 25.251], [5.426, 9.871, 19.159], [4.65, 9.676, 26.737], [3.564, 2.803, 22.957], [1.895, 2.766, 20.829], [5.997, 6.147, 22.935], [6.093, 10.195, 22.449], [9.256, 4.409, 22.526], [0.194, 7.548, 18.945], [2.123, 7.861, 22.5], [0.696, 0.922, 26.348], [1.506, 0.549, 17.542], [7.415, 0.934, 24.968], [6.875, 7.007, 19.034], [7.346, 7.935, 21.695], [5.947, 0.929, 26.362], [6.937, 6.068, 20.8], [3.287, 6.167, 25.257], [3.646, 9.457, 22.978], [1.841, 9.669, 26.775], [5.023, 4.843, 20.879], [4.65, 6.171, 26.739], [4.842, 7.439, 20.948], [1.842, 6.167, 26.776], [8.65, 6.176, 23.289], [7.095, 6.183, 26.789], [1.845, 2.668, 26.775], [9.088, 6.132, 20.83], [4.7, 4.427, 24.774], [0.698, 7.92, 26.352], [4.696, 0.924, 24.776], [0.697, 4.42, 26.351], [7.127, 8.744, 18.393], [0.512, 6.712, 22.322], [4.653, 2.679, 26.731], [2.457, 4.708, 20.42], [7.599, 1.096, 22.228], [9.252, 7.821, 22.339], [3.328, 6.491, 23.14], [4.444, 0.929, 22.68], [1.135, 9.561, 23.548], [0.618, 5.877, 20.157], [9.943, 0.934, 24.764], [7.323, 4.358, 19.271], [9.947, 7.928, 24.768], [4.7, 7.919, 24.779], [9.9, 9.683, 26.722], [5.946, 4.429, 26.364], [8.533, 6.183, 25.257], [2.287, 7.201, 20.569], [7.418, 7.931, 24.971], [7.096, 2.68, 26.784], [7.092, 9.68, 26.781], [2.729, 9.788, 18.971], [5.408, 4.21, 22.758], [6.737, 1.952, 20.397], [2.169, 0.919, 24.96], [9.901, 6.177, 26.73], [7.372, 4.304, 21.882], [8.531, 2.684, 25.253], [3.286, 9.67, 25.258], [8.806, 9.919, 23.04], [5.462, 8.063, 22.712], [0.211, 3.94, 21.22], [9.944, 4.431, 24.768], [2.173, 7.918, 24.967], [7.417, 4.436, 24.973], [2.169, 4.419, 24.962], [0.111, 9.25, 21.388], [9.903, 2.679, 26.724], [5.948, 7.927, 26.366], [3.285, 2.671, 25.253], [7.122, 2.776, 19.007], [8.055, 10.144, 19.559], [3.209, 6.37, 15.387], [6.289, 9.028, 16.586], [4.694, 2.194, 16.846], [8.723, 2.538, 23.163], [3.943, 1.017, 13.667], [6.324, 7.346, 14.71], [2.161, 5.441, 16.457], [4.081, 0.24, 14.939], [2.909, 10.451, 15.811], [10.359, 8.024, 17.535], [1.638, 1.964, 19.128], [5.159, 1.072, 15.805], [5.99, 2.447, 17.645], [4.917, 9.434, 14.565], [9.305, 1.18, 20.928], [3.976, 3.315, 16.281], [5.699, 3.671, 13.725], [2.308, 7.132, 14.35], [4.017, 0.235, 19.273], [3.759, 6.08, 20.237], [0.81, 9.105, 17.018], [10.411, 6.771, 16.574], [4.503, 5.636, 14.516], [9.156, 0.704, 19.469], [8.675, 1.956, 18.629], [5.489, 8.291, 15.535], [6.762, 4.903, 15.908], [10.358, 0.189, 18.756], [1.178, 1.307, 22.121], [3.78, 1.181, 20.754], [0.171, 10.497, 22.58], [0.86, 1.77, 16.15], [8.904, 8.518, 17.468], [4.012, 6.148, 18.694], [0.41, 4.931, 18.395], [6.044, 2.241, 22.862], [3.792, 1.355, 17.848], [6.087, 2.934, 12.465], [5.194, 1.873, 11.871], [6.34, 5.361, 14.482]]}, "structure_after_r2SCAN": {"cell_angstrom": [10.5, 10.5, 32.0], "elements": "Si O O O O Si O Si O O O O O O O O Si O O O O Si Si O Si Si Si Si O O O O O O O O O Si O O O Si Si O O O Si O Si Si Si Si O O Si O O O O O O O Si Si O O Si Si O Si O O Hf O O O Hf O O Hf O Hf Hf Hf O O O Hf Hf Hf O O O O O O O O O O O Hf O Hf Hf O O O Hf Hf O Hf O Hf O O O O O Hf Hf O O O O O Hf O O O O Hf Hf O Hf O O O O O O O Hf Hf V O V O P O O O O P O P O O O O O O O O V V O O O P O P O O O O V O O O O O O P O V", "tags": "111110011001101000000000011101110111111111001001100110110110101100000001212111111121211212121212122122221121111111212222212221112212211122221222111111111111111111111111111111111111111111", "positions_angstrom": [[1.581, 9.343, 11.384], [6.4, 4.168, 11.464], [8.391, 10.257, 13.03], [1.984, 7.751, 11.274], [4.152, 0.238, 10.391], [8.188, 0.898, 6.859], [1.486, 5.811, 5.21], [3.601, 0.989, 11.762], [10.566, 6.16, 12.272], [5.612, 6.841, 7.207], [10.018, 4.666, 8.47], [8.361, 3.312, 10.011], [8.087, 5.4, 13.505], [2.063, 1.444, 7.83], [8.727, 9.229, 10.452], [3.98, 1.221, 5.882], [5.26, 0.381, 6.453], [0.76, 6.857, 7.526], [5.217, 0.581, 8.053], [10.128, 4.132, 5.963], [8.543, 2.496, 7.186], [6.962, 6.324, 8.006], [1.515, 7.2, 6.12], [6.756, 0.891, 6.047], [4.861, 9.972, 9.161], [1.452, 6.205, 11.394], [9.778, 2.589, 10.408], [8.655, 1.334, 12.89], [9.312, 0.175, 5.885], [2.503, 2.191, 11.511], [10.427, 3.967, 15.653], [2.288, 4.929, 12.051], [3.102, 7.544, 6.333], [0.17, 9.347, 12.172], [7.214, 1.965, 12.477], [2.654, 10.173, 12.24], [6.243, 9.376, 9.769], [0.798, 5.054, 16.476], [1.418, 10.217, 10.0], [10.383, 1.77, 9.168], [6.566, 5.366, 9.256], [0.208, 2.608, 14.806], [1.259, 4.335, 5.924], [4.125, 8.691, 8.468], [1.416, 5.783, 9.826], [7.865, 5.227, 7.14], [2.407, 1.551, 6.2], [8.569, 7.778, 12.645], [8.958, 6.249, 12.399], [0.943, 5.465, 8.347], [9.067, 4.085, 7.219], [7.729, 9.172, 9.184], [9.29, 2.072, 14.167], [0.387, 9.993, 7.75], [9.085, 9.166, 12.034], [9.524, 1.484, 11.556], [1.448, 0.438, 5.504], [0.33, 3.588, 11.097], [4.316, 7.547, 15.774], [7.754, 7.709, 8.438], [8.433, 5.776, 10.946], [8.077, 10.421, 8.205], [7.49, 4.641, 10.354], [1.63, 3.421, 12.08], [0.643, 8.482, 5.567], [5.111, 9.277, 6.128], [0.287, 9.986, 6.126], [4.492, 8.036, 7.011], [2.027, 2.975, 5.466], [0.948, 0.635, 8.751], [1.867, 4.512, 7.427], [1.194, 3.005, 13.586], [8.964, 9.439, 24.834], [5.723, 9.578, 18.948], [5.084, 9.432, 26.32], [3.995, 2.563, 22.594], [2.228, 2.529, 20.333], [6.404, 5.906, 22.512], [6.488, 9.959, 22.03], [9.655, 4.163, 22.113], [0.495, 7.357, 18.564], [2.519, 7.624, 22.11], [1.13, 0.678, 25.931], [1.659, 0.312, 17.12], [7.849, 0.69, 24.55], [7.226, 6.775, 18.644], [7.747, 7.704, 21.293], [6.381, 0.685, 25.944], [7.351, 5.837, 20.402], [3.721, 5.923, 24.84], [4.058, 9.205, 22.572], [2.275, 9.425, 26.358], [5.445, 4.61, 20.443], [5.084, 5.927, 26.321], [5.241, 7.172, 20.542], [2.276, 5.922, 26.358], [9.045, 5.929, 22.874], [7.529, 5.939, 26.372], [2.279, 2.424, 26.357], [9.505, 5.934, 20.451], [5.134, 4.182, 24.356], [1.132, 7.676, 25.935], [5.13, 0.68, 24.359], [1.131, 4.175, 25.934], [7.376, 8.525, 18.035], [0.922, 6.466, 21.956], [5.087, 2.434, 26.313], [2.861, 4.451, 20.032], [7.984, 0.852, 21.818], [9.648, 7.58, 21.945], [3.736, 6.245, 22.715], [4.834, 0.688, 22.273], [1.566, 9.358, 23.177], [1.008, 5.691, 19.775], [10.377, 0.69, 24.347], [7.95, 4.188, 18.904], [10.381, 7.684, 24.351], [5.134, 7.675, 24.362], [10.334, 9.439, 26.305], [6.38, 4.185, 25.946], [8.967, 5.938, 24.839], [2.682, 6.973, 20.171], [7.852, 7.687, 24.554], [7.53, 2.436, 26.366], [7.526, 9.436, 26.363], [3.144, 9.724, 18.299], [5.803, 3.973, 22.327], [7.143, 1.803, 19.89], [2.603, 0.675, 24.543], [10.335, 5.933, 26.312], [7.774, 4.067, 21.482], [8.965, 2.439, 24.835], [3.72, 9.426, 24.841], [9.212, 9.673, 22.641], [5.862, 7.823, 22.292], [0.572, 3.709, 20.764], [10.378, 4.187, 24.35], [2.607, 7.674, 24.55], [7.851, 4.192, 24.555], [2.603, 4.175, 24.544], [0.537, 9.004, 21.026], [10.337, 2.435, 26.307], [6.382, 7.682, 25.948], [3.719, 2.427, 24.836], [7.664, 2.636, 18.55], [8.336, 9.938, 19.182], [3.289, 6.266, 14.885], [6.381, 8.815, 16.305], [5.273, 2.218, 16.552], [9.135, 2.289, 22.746], [4.143, 1.047, 13.449], [6.366, 7.324, 14.261], [2.316, 5.181, 15.88], [4.372, 0.289, 14.717], [3.24, 10.596, 15.662], [10.603, 7.811, 17.161], [2.002, 1.738, 18.613], [5.55, 1.047, 15.472], [6.707, 2.563, 17.009], [5.061, 9.434, 14.296], [9.672, 0.906, 20.561], [4.381, 3.262, 16.089], [5.903, 3.552, 13.746], [2.332, 7.083, 13.943], [4.411, 0.091, 18.876], [4.151, 5.828, 19.828], [1.042, 8.866, 16.576], [10.611, 6.545, 16.231], [4.572, 5.63, 13.943], [9.505, 0.421, 19.113], [9.165, 1.688, 18.242], [5.568, 8.198, 15.185], [6.616, 5.152, 15.786], [10.72, -0.185, 18.503], [1.534, 1.095, 21.694], [4.017, 0.918, 20.401], [0.581, 10.266, 22.208], [0.795, 1.472, 15.79], [9.154, 8.328, 17.113], [4.38, 5.906, 18.279], [0.843, 4.746, 18.045], [6.438, 2.0, 22.39], [4.704, 1.418, 17.763], [6.042, 2.953, 12.353], [4.938, 2.246, 11.623], [6.413, 5.34, 14.255]]}, "run_times": ["melt and quench of 2 cells with the learned potential PET-MAD, 64 runs (186 atoms): 2,482 to 6,458 s each on 4 vCPUs (AMD EPYC, Intel Xeon).", "r²SCAN relaxation, 127 runs (186 atoms): 178 to 1,046 s each on 16 vCPUs (AMD EPYC, Intel Xeon).", "HSE06 single point, 4 runs (186 atoms): 775 to 1,343 s each on 16 vCPUs (AMD EPYC, Intel Xeon)."]}